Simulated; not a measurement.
{"formula": "MgAg2Au3", "space_group": "Cmmm", "property": "Bader charges", "method": {"name": "r²SCAN, with Bader's analysis of the density", "program": "our DFT code", "known_error": "In our tests on over 100 crystals, our DFT code's and VASP's mean charges of an element differed by 0.01 e in the median, and by about 0.3 e at most, in perchlorates, where our DFT code's match a calculation with all the electrons."}, "notes": ["Sites are numbered by element in the order of the structure's list, and are given only where an element's atoms differ by 0.05 e or more.", "A Bader charge is not an oxidation state: in a salt it's usually smaller, and in an alloy it also counts how the atoms share the space.", "Our own script averages the atoms' charges, and gives any maximum of the density on a bond between two like atoms of a non-metal or metalloid to those atoms.", "Electrons between the atoms, as in an electride, count as an atom's unless the density has a maximum there.", "The values leave out spin–orbit coupling."], "structure": {"cell": {"a": 4.165, "b": 12.551, "c": 7.963}, "sites": [["Mg", "4i", 0, 0.3407, 0], ["Ag", "2a", 0, 0, 0], ["Ag", "2d", 0, 0, 0.5], ["Ag", "4j", 0, 0.3316, 0.5], ["Au", "4l", 0, 0.5, 0.2513], ["Au", "8n", 0, 0.1692, 0.2388]], "relaxed_in": "r²SCAN", "starting_structure": "a calculated one from the Alexandria database"}, "values": {"mean_charges_e": {"Mg": 1.63, "Ag": 0.12, "Au": -0.62}, "charges_of_unlike_sites_e": {"Ag1": -0.09, "Ag2": 0.19, "Ag3": 0.19, "Au1": -0.52, "Au2": -0.68}, "mean_basin_volumes_Å3": {"Mg": 5.6, "Ag": 16.5, "Au": 21.8}}, "ground_state": {"method": "r²SCAN", "program": "our DFT code", "energy_above_hull_meV_per_atom": 18, "magnetic_order": "none"}, "run_times": {"this_property": ["Our DFT code, r²SCAN single point with Bader charges (12 atoms, 432 k-points): 6 s on 16 vCPUs (AMD EPYC)."]}}